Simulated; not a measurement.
{"formula": "ZnIn2Te3S", "space_group": "P1", "property": "electric field gradients and quadrupole couplings", "method": {"name": "r²SCAN+rVV10", "program": "dft", "known_error": "In our tests on 74 crystals, 83 quadrupole couplings of various elements lay typically 10% from the measured ones, and within 25% four times in five, though small ones can be far off."}, "notes": ["The gradients are for atoms at rest. Vzz is the tensor's principal value of largest size. A coupling is the size of eQVzz/h, for the isotope's tabulated quadrupole moment Q (Stone, IAEA, INDC(NDS)-0833, 2021). A site's number counts its element's sites in the structure's order.", "Spin–orbit coupling is left out, which can move the gradients at and beside In and Te. In our tests it moved some heavy elements' by next to nothing, and Bi's in Bi₂Se₃ by over half.", "The remaining notes are on the crystal's structure and ground state.", "The gap in r²SCAN+rVV10 is typically 20 to 30% too narrow, by our tests.", "With spin–orbit coupling a gap in r²SCAN+rVV10 is usually too narrow, so it needn't be nearer the real one than the gap without."], "caution": "Some of these results are doubtful; see the notes after them.", "structure": {"cell": {"a": 5.999, "b": 6.02, "c": 7.331, "alpha": 65.91, "beta": 65.92, "gamma": 89.04}, "sites": [["Zn", "1a", 0, 0, 0], ["In", "1a", 0.5282, 0.4681, 0.0057], ["In", "1a", 0.7731, 0.2366, 0.5255], ["Te", "1a", 0.1465, 0.055, 0.2764], ["Te", "1a", 0.3651, 0.8526, 0.7408], ["Te", "1a", 0.611, 0.6349, 0.2794], ["S", "1a", 0.9005, 0.3481, 0.7685]], "relaxed_in": "r²SCAN+rVV10", "starting_structure": "a calculated one from the Open Quantum Materials Database"}, "values": {"sites": {"Zn": {"Vzz_1e21_V_per_m2": -1.69, "asymmetry": 0.25, "isotope": "67Zn", "quadrupole_coupling_size_MHz": 4.97, "highest_NQR_line_MHz": 1.47}, "In1": {"Vzz_1e21_V_per_m2": -1.81, "asymmetry": 0.28, "Vzz_axis": "at 61° to its shortest bond (to S)", "isotope": "115In", "quadrupole_coupling_size_MHz": 33.8, "highest_NQR_line_MHz": 5.59}, "In2": {"Vzz_1e21_V_per_m2": 1.22, "asymmetry": 0.87, "Vzz_axis": "at 75° to its shortest bond (to S)", "isotope": "115In", "quadrupole_coupling_size_MHz": 22.8, "highest_NQR_line_MHz": 3.56}, "Te1": {"Vzz_1e21_V_per_m2": -27.2, "asymmetry": 0.43}, "Te2": {"Vzz_1e21_V_per_m2": -27.8, "asymmetry": 0.33}, "Te3": {"Vzz_1e21_V_per_m2": -28.3, "asymmetry": 0.48}, "S": {"Vzz_1e21_V_per_m2": -9.24, "asymmetry": 0.33, "isotope": "33S", "quadrupole_coupling_size_MHz": 15.5, "highest_NQR_line_MHz": 7.89}}}, "ground_state": {"method": "r²SCAN+rVV10", "program": "dft", "energy_above_hull_meV_per_atom": 42, "magnetic_order": "none"}, "notes_on_the_results": {"notes": ["By Löwdin's projections, In1's p orbital along the axis of Vzz holds 0.58 electrons, and the two across it 0.55 each on average; In2's p orbital along the axis of Vzz holds 0.58 electrons, and the two across it 0.56 each on average. These counts move charge from anions to cations, so they compare only between sites with like neighbours, and to about 0.03 electron. In our tests an imbalance of under 0.2 electron followed the gradient poorly.", "Where the asymmetry is near 1, Vzz's sign and axis say little."]}, "run_times": {"this_property": ["r²SCAN+rVV10 single point with electric field gradients (7 atoms, 180 k-points): 14 s on 16 vCPUs (AMD EPYC).", "r²SCAN+rVV10 single point (7 atoms, 180 k-points): 20 s on 16 vCPUs (AMD EPYC).", "Together these used 9.1 vCPU-minutes."]}}